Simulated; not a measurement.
{"formula": "Bi12SiO20", "space_group": "I23", "property": "phonon spectrum", "method": {"name": "harmonic phonons by finite displacements in r²SCAN", "program": "The DFT code for the forces and phonopy 4.13 for the interpolation, with our own scripts for the force constants and sums", "known_error": "In our tests of r²SCAN on insulators without moments, the highest optical frequency at Γ, without any longitudinal shift, was typically 1.3% from the measured one (91 crystals) and the entropy at 298 K 1.2% (62), with nine in ten within about 6 and 4%, but one soft polar mode was 30% too low."}, "notes": ["The force constants are from frozen waves at 3 distinct wavevectors, on a superlattice that is at least 17 Å across.", "The LO–TO splitting is from Born charges and ε∞ found by perturbation theory with r²SCAN.", "The optical frequencies at Γ are without the shift of the longitudinal modes.", "The sums over the modes are given whether or not the crystal survives to each temperature, and leave out anharmonicity and thermal expansion.", "An instability between the calculated wavevectors could be missed, as could a weak one to a uniform strain.", "The Debye temperature is that of a Debye spectrum with the same mean frequency, and can lie far from the usual one, which rests on the sound waves.", "The dispersion's lines are in the reciprocal axes of the conventional cell, and run from Γ up to the wave that doubles the primitive cell. A point with * is interpolated, which is least sure for the lowest branches, and can make a real mode imaginary. At ζ = 0 the longitudinal modes have their shift for that direction. Only the lowest and the highest modes are listed, and … stands for the rest.", "The vibrations are calculated without spin–orbit coupling, which can shift them with such heavy atoms.", "The remaining notes are on the crystal's structure and ground state.", "With spin–orbit coupling a gap in r²SCAN is usually too narrow, so it needn't be nearer the real one than the gap without."], "caution": "The crystal's structure or ground state is in some doubt; see the notes after the results.", "structure": {"cell": {"a": 10.147}, "sites": [["Bi", "24f", 0.0162, 0.1759, 0.3178], ["Si", "2a", 0, 0, 0], ["O", "8c", 0.1972, 0.1972, 0.1972], ["O", "8c", 0.4061, 0.4061, 0.4061], ["O", "24f", 0.0136, 0.3667, 0.7503]], "relaxed_in": "r²SCAN", "starting_structure": "a measured one from the Crystallography Open Database"}, "values": {"has_imaginary_modes": false, "highest_frequency_cm-1": 849, "optical_frequencies_at_gamma_cm-1": [42, 42, 42, 48, 48, 48, 56, 56, 56, 66, 66, 66, 87, 87, 87, 87, 87, 91, 96, 96, 96, 103, 103, 103, 113, 113, 113, 129, 129, 129, 130, 130, 131, 131, 131, 145, 166, 166, 166, 166, 190, 190, 190, 207, 207, 207, 234, 234, 234, 250, 250, 282, 285, 285, 285, 316, 316, 316, 330, 330, 332, 357, 357, 357, 368, 368, 368, 369, 369, 460, 460, 460, 460, 460, 467, 467, 467, 494, 494, 494, 528, 528, 528, 554, 575, 575, 575, 611, 611, 611, 629, 629, 782, 835, 835, 835], "highest_longitudinal_frequency_at_gamma_cm-1": 849, "frequencies_at_zone_boundary_cm-1": {"H": [21, 21, 21, 43, 43, 43, 50, 50, 57, 57, 57, 67, 67, 67, 85, 85, 85, 92, 92, 96, 102, 102, 102, 106, 106, 106, 112, 116, 116, 116, 118, 118, 123, 123, 123, 129, 129, 129, 136, 136, 136, 143, 184, 193, 193, 193, 205, 205, 205, 220, 220, 271, 271, 271, 284, 284, 284, 309, 309, 319, 319, 319, 344, 344, 344, 353, 366, 366, 377, 377, 377, 398, 448, 448, 448, 464, 464, 464, 482, 482, 482, 499, 499, 552, 552, 552, 556, 556, 556, 611, 611, 611, 613, 613, 652, 782, 838, 838, 838], "N": [27, 30, 35, 36, 44, 47, 48, 52, 53, 55, 59, 64, 65, 72, 72, 75, 80, 83, 83, 91, 94, 98, 103, 104, 105, 108, 109, 111, 118, 120, 122, 125, 125, 130, 131, 133, 137, 139, 143, 150, 150, 164, 173, 175, 190, 196, 204, 206, 221, 230, 236, 243, 249, 258, 280, 285, 294, 302, 312, 318, 321, 331, 335, 339, 348, 357, 358, 370, 373, 377, 380, 385, 451, 458, 462, 464, 465, 467, 470, 476, 485, 503, 505, 535, 540, 560, 560, 575, 593, 594, 603, 608, 611, 630, 630, 782, 835, 836, 846]}, "dispersion_cm-1": {"(ζ, 0, 0)": {"ζ = 0": [0, 0, 0, 42, 42, 44, 48, 48, 51, 56, 56, 57, 66, 66, 66, 87, 87, 87, 87, 87, 91, 97, 97, 100, 103, 103, "…", 621, 629, 629, 782, 835, 835, 849], "ζ = 1/2*": [21, 25, 28, 31, 42, 47, 49, 50, 52, 54, 60, 62, 65, 66, 76, "…", 642, 782, 834, 837, 845], "ζ = 1": [21, 21, 21, 43, 43, 43, 50, 50, 57, 57, 57, 67, 67, 67, 85, 85, 85, 92, 92, 96, 102, 102, 102, 106, 106, 106, 112, 116, 116, 116, 118, 118, 123, 123, 123, 129, 129, 129, "…", 611, 611, 611, 613, 613, 652, 782, 838, 838, 838]}, "(ζ, ζ, 0)": {"ζ = 0": [0, 0, 0, 42, 42, 44, 48, 48, 51, 56, 56, 57, 66, 66, 66, 87, 87, 87, 87, 87, 91, 97, 97, 100, 103, 103, "…", 621, 629, 629, 782, 835, 835, 849], "ζ = 1/4*": [19, 24, 32, 34, 39, 44, 47, 50, 53, 53, 58, 60, 62, 66, 70, "…", 630, 782, 834, 836, 847], "ζ = 1/2": [27, 30, 35, 36, 44, 47, 48, 52, 53, 55, 59, 64, 65, 72, 72, "…", 630, 782, 835, 836, 846]}, "(ζ, ζ, ζ)": {"ζ = 0": [0, 0, 0, 42, 42, 44, 48, 48, 51, 56, 56, 57, 66, 66, 66, 87, 87, 87, 87, 87, 91, 97, 97, 100, 103, 103, "…", 621, 629, 629, 782, 835, 835, 849], "ζ = 1/2*": [31, 37, 38, 38, 38, 48, 48, 48, 57, 57, 57, 62, 70, 71, 77, 77, 77, 83, 83, 83, 97, 97, 97, 105, 112, 112, 112, 120, 120, 120, 122, "…", 596, 600, 600, 600, 619, 619, 619, 782, 839, 839, 839], "ζ = 1": [21, 21, 21, 43, 43, 43, 50, 50, 57, 57, 57, 67, 67, 67, 85, 85, 85, 92, 92, 96, 102, 102, 102, 106, 106, 106, 112, 116, 116, 116, 118, 118, 123, 123, 123, 129, 129, 129, "…", 611, 611, 611, 613, 613, 652, 782, 838, 838, 838]}}, "density_of_states": {"bin_width_cm-1": 50, "percent_of_modes": [7, 15, 18, 7, 6, 5, 8, 7, 0, 9, 4, 5, 5, 0, 0, 1, 3]}, "mean_frequency_cm-1": 284, "mean_frequency_by_element_cm-1": {"Bi": 105, "Si": 545, "O": 378}, "debye_temperature_of_the_mean_frequency_K": 544, "widest_gap_cm-1": 130, "branch_groups": [{"branches": 72, "range_cm-1": [0, 398], "kinetic_energy_percent": {"O": 50, "Bi": 49}}, {"branches": 11, "range_cm-1": [443, 506], "kinetic_energy_percent": {"O": 92}}, {"branches": 12, "range_cm-1": [528, 652], "kinetic_energy_percent": {"O": 96}}, {"branches": 1, "range_cm-1": [782, 782], "kinetic_energy_percent": {"O": 100}}, {"branches": 3, "range_cm-1": [834, 849], "kinetic_energy_percent": {"O": 54, "Si": 46}}], "zero_point_energy_meV_per_atom": 52.7, "vibrational_free_energy_meV_per_atom": {"50 K": 52, "100 K": 48, "200 K": 32, "298 K": 7, "600 K": -108, "1000 K": -316}, "vibrational_entropy_J_per_K_mol_atoms": {"50 K": 4.2, "100 K": 10.4, "200 K": 20.5, "298 K": 28.1, "600 K": 43.7, "1000 K": 56.0}, "isochoric_heat_capacity_J_per_K_mol_atoms": {"50 K": 6.4, "100 K": 11.5, "200 K": 17.5, "298 K": 20.5, "600 K": 23.6, "1000 K": 24.4}, "isochoric_specific_heat_at_298_K_J_per_g_K": 0.237, "mean_on_site_force_constant_N_per_m": {"Bi": 223, "Si": 638, "O": 166}, "rms_displacement_along_one_axis_at_298_K_Å": {"Bi": 0.099, "Si": 0.091, "O": 0.113}, "rms_displacement_along_one_axis_at_0_K_Å": {"Bi": 0.034, "Si": 0.046, "O": 0.063}}, "measured": ["The measured highest infrared-active phonon that isn't an LO mode is 822 cm⁻¹, at 90 K, by infrared spectroscopy (quoted by Arenas et al., Physical Review B, 2015).", "A measured frequency includes anharmonicity, which a harmonic one leaves out, and a mode that the measurement doesn't see can lie higher.", "Measured: highest zone-centre phonon 822 cm⁻¹ (90 K, infrared reflectivity).", "Measured: highest zone-centre phonon 827 cm⁻¹ (single crystal, low-temperature Raman scattering)."], "ground_state": {"method": "r²SCAN", "program": "dft", "energy_above_hull_meV_per_atom": 0, "magnetic_order": "none"}, "notes_on_the_results": {"notes": ["The zone's boundary is listed only where a wave doubles the cell. The softest mode there has 94% of its kinetic energy on Bi. Bi moves furthest.", "The remaining notes are on the crystal's structure and ground state.", "The ground state's band edges weren't searched for again with spin–orbit coupling, so its gap with that may be too wide.", "Without spin–orbit coupling, a wide gap in r²SCAN of an oxide of Bi is typically within about 10% of the measured edge of absorption."]}, "run_times": {"this_property": ["r²SCAN single point (33 atoms, 32 k-points): 46 s on 4 vCPUs (AMD EPYC).", "r²SCAN single point, 77 runs: from 20 s (33 atoms, 32 k-points) to 82 s (66 atoms, 16 k-points) on 16 vCPUs (AMD EPYC), summing to 67 min.", "r²SCAN DFPT permittivity and Born charges with their ground state (33 atoms, 3×3×3 k-mesh, further k-points of its own for the field's response): 54 s on 16 vCPUs (AMD EPYC).", "phonopy, phonon spectrum and thermal properties from given force constants (33 atoms): 8 s on 4 vCPUs (Intel Xeon).", "phonopy, phonon density of states from given force constants (33 atoms): 3 s on 4 vCPUs (AMD EPYC).", "phonopy, phonon dispersion from given force constants (33 atoms): 2 s on 4 vCPUs (AMD EPYC).", "Together these used 18 vCPU-hours."]}}